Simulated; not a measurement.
{"formula": "Li2AgSbBr6", "space_group": "R3", "property": "relaxed structure and formation energy", "method": {"name": "r²SCAN+rVV10", "program": "dft"}, "notes": ["A learned potential took the relaxation's first steps, and DFT finished it. No distortion of lower symmetry was looked for, except any that an order of spins or orbitals brings, so the crystal may be unstable against one.", "The values with spin–orbit coupling rest on a further run, with no atom moved. All the others leave it out.", "The hull is built from a list of measured and predicted phases of these elements, in the same method. Most of those were relaxed by a learned potential and then loosely by DFT, which in a few left the potential's cell as it was.", "In our tests the cohesive energies of 22 transition metals missed by 0.4 eV per atom on average, and a compound carries its elements' errors in proportion.", "A label such as Li1 counts that element's sites, in the structure's order.", "The formation energy is relative to bcc Li, fcc Ag, rhombohedral Sb and solid Br₂.", "Our list of phases has no other structure of this formula, so none was compared.", "r²SCAN+rVV10 puts Cu's and Ag's filled d levels too high, so such a compound's gap is typically 1 to 2 eV too narrow, and can close."], "structure": {"cell": {"a": 6.923, "c": 19.027}, "sites": [["Li", "3a", 0, 0, 0], ["Li", "3a", 0, 0, 0.4866], ["Ag", "3a", 0, 0, 0.19], ["Sb", "3a", 0, 0, 0.6776], ["Br", "9b", 0.0133, 0.321, 0.0867], ["Br", "9b", 0.0063, 0.6403, 0.2524]], "relaxed_in": "r²SCAN+rVV10", "before_relaxation": {"source": "a calculated one from the Alexandria database", "space_group": "R3", "cell": {"a": 7.054, "c": 19.367}, "sites": [["Li", "3a", 0, 0, 0], ["Li", "3a", 0, 0, 0.4846], ["Ag", "3a", 0, 0, 0.1889], ["Sb", "3a", 0, 0, 0.6766], ["Br", "9b", 0.0081, 0.3177, 0.0859], ["Br", "9b", 0.0112, 0.6441, 0.2525]]}}, "values": {"formation_energy_eV_per_atom": -1.026, "energy_above_hull_meV_per_atom": 21, "cohesive_energy_eV_per_atom": 2.84, "band_gap_eV": 2.63, "gap_is_direct": false, "least_direct_gap_eV": 2.95, "density_g_per_cm3": 4.56, "volume_Å3_per_atom": 26.32, "magnetic_order": "none", "formation_energy_with_spin_orbit_eV_per_atom": -1.019, "band_gap_with_spin_orbit_eV": 2.54, "least_direct_gap_with_spin_orbit_eV": 2.77, "dimensions_of_bonding": 3, "is_polar": true, "nearest_neighbours_Å": {"Li–Br": 2.63, "Ag–Br": 2.78, "Sb–Br": 2.79}, "neighbours": {"Li1": "6 Br (3 at 2.72 and 3 at 2.73 Å) [LiBr₆ octahedron]", "Li2": "6 Br (3 at 2.63 and 3 at 2.88 Å) [LiBr₆ octahedron, angles 82 to 99°]", "Ag": "6 Br (3 at 2.78 and 3 at 2.93 Å) [AgBr₆ octahedron, angles 80 to 103°]", "Sb": "6 Br (3 at 2.79 and 3 at 2.84 Å) [SbBr₆ octahedron, angles 85 to 96°]", "Br1": "2 Li at 2.63 and 2.73 Å, 1 Sb at 2.84 Å and 1 Ag at 2.93 Å", "Br2": "2 Li at 2.72 and 2.88 Å, 1 Ag at 2.78 Å and 1 Sb at 2.79 Å"}, "shortest_distances_of_other_pairs_Å": {"Li–Ag": 3.62, "Li–Sb": 3.63}, "lowest_mixture_of_other_formulas": [{"formula": "LiBr", "space_group": "Fm-3m", "share_of_atoms": 0.4, "formation_energy_eV_per_atom": -1.736, "structure_is_from": "the Materials Project"}, {"formula": "SbBr3", "space_group": "Pnma", "share_of_atoms": 0.4, "formation_energy_eV_per_atom": -0.663, "structure_is_from": "the Materials Project"}, {"formula": "AgBr", "space_group": "Fm-3m", "share_of_atoms": 0.2, "formation_energy_eV_per_atom": -0.436, "structure_is_from": "the Materials Project"}], "energy_above_that_mixture_meV_per_atom": 21}, "notes_on_the_results": {"notes": ["Through its 6 Br, Li1 shares a face with 1 Ag, edges with 3 Sb, and corners with 6 Li (Li–Br–Li 134 to 140°) and 3 Ag. Through its 6 Br, Li2 shares a face with 1 Sb, edges with 3 Ag, and corners with 6 Li (Li–Br–Li 134 to 140°) and 3 Sb. Through its 6 Br, Ag shares a face with 1 Li, edges with 3 Li, and corners with 3 Li and 6 Sb. Through its 6 Br, Sb shares a face with 1 Li, edges with 3 Li, and corners with 3 Li and 6 Ag.", "No moments survive from a start with parallel spins.", "The band gap is indirect, from the zone-boundary point k = (0, 0.5, 1) to the zone-boundary point k = (0, 0, 1.5). The least direct gap lies at a point near k = (0.26, 0.18, 0.65). Here k is in the reciprocal axes of the conventional cell."], "on_the_method": {"known_error": "On compounds with a large volume per atom in our tests, it missed measured formation enthalpies by 0.06 eV per atom and volumes by 1.7% on average. Its competing phases and elements may have used any of our builds. Put on one zero, their energies agreed within 0.13 meV per atom in nine of ten, but about one magnetic run in fifty ended in another state."}}, "run_times": {"relaxation_and_ground_state": ["The learned potential PET-MAD, first guess at the structure, which DFT may not use (10 atoms): 16 s on 4 vCPUs (AMD EPYC).", "r²SCAN+rVV10 single point, 3 runs (10 atoms): from 6 s (25 k-points) to 16 s (196 k-points) on 4 vCPUs (Intel Xeon), summing to 38 s.", "r²SCAN+rVV10 relaxation (10 atoms, 50 k-points, 6 steps): 5 s on 16 vCPUs (AMD EPYC).", "r²SCAN+rVV10 single point with band energies, 3 runs (10 atoms, 50 k-points): from 14 s (bands at 15 k-points) to 23 s (bands at 41 k-points) on 4 vCPUs (Intel Xeon), summing to 53 s.", "r²SCAN+rVV10+SOC single point with band energies (10 atoms, 25 k-points, bands at 10 k-points): 18 s on 16 vCPUs (Intel Xeon).", "Together these used 13 vCPU-minutes."]}}